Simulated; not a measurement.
{"formula": "YbBiO4", "space_group": "P2/c", "property": "effective masses", "method": {"name": "r²SCAN without spin–orbit coupling or phonons, as the bare bands' conductivity masses, averaged over each edge's carriers at 300 K", "program": "The DFT code and BoltzTraP2 26.3.1", "known_error": "We have no test on magnets or on bands as narrow as its holes', whose masses depend strongly on the functional, and whose real carriers often hop as small polarons."}, "notes": ["A carrier's mass is the harmonic mean over directions.", "The distance to the next band is the least at one k-point, among the states within 0.1 eV of the edge.", "Spin–orbit coupling on its heavy atoms can change the masses markedly.", "The moments are held in their order, which a real crystal may have lost at 300 K. Another order, even of nearly the same energy, can halve or double a heavy mass.", "Coordinates of k are in the reciprocal axes of the conventional cell.", "The remaining notes are on the crystal's structure and ground state.", "r²SCAN binds trivalent Yb too weakly, by about 0.6 eV for each Yb atom beyond its usual error, and divalent YbCl₂ by 0.4, in our tests against measurement. It also puts Yb's filled 4f levels too high, which narrows the gap of a compound of divalent Yb or closes it.", "The ground state's two gaps alone don't show whether spin–orbit coupling has inverted the bands.", "Beside the open 4f shell of trivalent Ce, Eu or Yb, the gap in r²SCAN usually opens at the 4f levels, and was 4 to 8 times too narrow in our tests on five oxides.", "With spin–orbit coupling a gap in r²SCAN is usually too narrow, unless the bands are inverted, so it needn't be nearer the real one than the gap without.", "r²SCAN can choose the wrong magnetic order, or give one to a crystal that really has none."], "caution": "Some of these results are doubtful; see the notes after them.", "values": {"electron_mass_mₑ": 0.35, "electron_masses_by_direction_mₑ": {"at 3° from a": 0.24, "at 3° from the normal to the ab plane": 0.41, "along b": 0.48}, "electron_density_of_states_mass_mₑ": 0.33, "effective_density_of_conduction_states_at_300_K_per_cm3": 4.7e+18, "conduction_bottom_at": "Γ", "distance_to_the_next_conduction_band_of_its_spin_eV": 0.21, "hole_mass_mₑ": 4.9, "hole_masses_by_direction_mₑ": {"at 12° from [10−1]": 2.7, "at 10° from [101]": 4.6, "along b": 47}, "hole_density_of_states_mass_mₑ": 7.8, "effective_density_of_valence_states_at_300_K_per_cm3": 5.5e+20, "valence_top_at": "zone-boundary point k = (0, 0.5, 0)", "distance_to_the_next_valence_band_of_its_spin_eV": 0.02}, "structure": {"cell": {"a": 5.208, "b": 5.421, "c": 5.402, "beta": 93.16}, "sites": [["Yb", "2e", 0, 0.2397, 0.25], ["Bi", "2f", 0.5, 0.7262, 0.25], ["O", "4g", 0.2433, 0.0505, 0.5603], ["O", "4g", 0.249, 0.4551, 0.973]], "relaxed_in": "r²SCAN", "starting_structure": "a guess, made by putting other elements into another crystal's structure, and relaxing or resizing it with learned potentials"}, "ground_state": {"method": "r²SCAN", "program": "dft", "energy_above_hull_meV_per_atom": 0, "magnetic_order": "antiferromagnetic"}, "notes_on_the_results": {"notes": ["The valence band comes within 0.02 eV of its top at Γ too.", "HSE06 puts a band edge in another valley, so the masses may differ from these.", "The gap of these bands, 0.66 eV, is well under HSE06's, 1.93, so a light band's mass is probably too light."]}, "run_times": {"this_property": ["r²SCAN single point with band energies, 6 runs (12 atoms, 250 k-points, spin-polarised): from 13 s (bands at 1 k-point) to 57 s (bands at 280 k-points) on 16 vCPUs, summing to 3.4 min.", "BoltzTraP2, band interpolation and Boltzmann transport (12 atoms, 10 bands, 516 irreducible k-points): 9 s on 4 vCPUs (AMD EPYC).", "Together these used 55 vCPU-minutes."]}}